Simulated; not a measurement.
{"formula": "CuAl6(PO4)4(OH)8·4H2O", "space_group": "P-1", "property": "refractive index and optical absorption", "method": {"name": "r²SCAN by independent particles, moved to HSE06's gap, without excitons, local fields, phonons or spin–orbit coupling", "program": "dft", "known_error": "We have no test on magnets, and in our tests on 54 other crystals with direct gaps over 1.2 eV, it missed the refractive index measured below the gap by 3% on average."}, "notes": ["The onsets share the error of HSE06's gap. In our tests on nine magnetic oxides of copper, HSE06's gap was always wider than the measured one, by 1.4 eV on average.", "Coordinates of k are in the reciprocal axes of the conventional cell.", "The remaining notes are on the crystal's structure and ground state.", "r²SCAN can choose the wrong magnetic order, or give one to a crystal that really has none."], "caution": "Some of these results are doubtful; see the notes after them.", "structure": {"cell": {"a": 7.402, "b": 7.626, "c": 9.889, "alpha": 68.33, "beta": 69.67, "gamma": 65.17}, "sites": [["Cu", "1a", 0, 0, 0], ["Al", "2i", 0.2449, 0.5018, 0.2429], ["Al", "2i", 0.244, 0.8154, 0.7261], ["Al", "2i", 0.2866, 0.1748, 0.7516], ["H", "2i", 0.0132, 0.6577, 0.0832], ["H", "2i", 0.1298, 0.9347, 0.2602], ["H", "2i", 0.1747, 0.1642, 0.5438], ["H", "2i", 0.146, 0.1523, 0.1785], ["H", "2i", 0.3455, 0.8149, 0.9506], ["H", "2i", 0.3505, 0.8831, 0.4072], ["H", "2i", 0.4056, 0.084, 0.3317], ["H", "2i", 0.4298, 0.3006, 0.429], ["P", "2i", 0.1598, 0.6127, 0.5406], ["P", "2i", 0.3497, 0.3853, 0.9435], ["O", "2i", 0.012, 0.7207, 0.153], ["O", "2i", 0.062, 0.0689, 0.2027], ["O", "2i", 0.0657, 0.3649, 0.3869], ["O", "2i", 0.1983, 0.6561, 0.3703], ["O", "2i", 0.2148, 0.5896, 0.8664], ["O", "2i", 0.2141, 0.7716, 0.5651], ["O", "2i", 0.2348, 0.0752, 0.6279], ["O", "2i", 0.2645, 0.9142, 0.8769], ["O", "2i", 0.2713, 0.3558, 0.1137], ["O", "2i", 0.2993, 0.4027, 0.6045], ["O", "2i", 0.3293, 0.2202, 0.9045], ["O", "2i", 0.4238, 0.6322, 0.0982], ["O", "2i", 0.4251, 0.9567, 0.3155], ["O", "2i", 0.4648, 0.2918, 0.3268]], "relaxed_in": "r²SCAN", "starting_structure": "a measured one from the Crystallography Open Database"}, "values": {"refractive_index_at_long_wavelengths": 1.58, "electronic_permittivity": 2.5, "refractive_index_at_589_nm": 1.59, "refractive_index_at_589_nm_by_polarisation": {"at 32° from a": 1.57, "at 59° from a": 1.58, "at 50° from b": 1.62}, "birefringence_at_long_wavelengths": 0.041, "birefringence_at_589_nm": 0.044, "abbe_number": 88, "onset_of_direct_absorption_at_1_per_μm_eV": 4.94, "onset_above_band_gap_eV": 0.75, "onset_of_direct_absorption_at_10_per_μm_eV": 6.21, "direct_absorption_at_589_nm_per_μm": 0, "efficiency_of_an_ideal_solar_cell_0.5_μm_thick_by_direct_absorption_percent": 0.0}, "measured": ["Measured: refractive index 1.62 (turquoise, at 589 nm, single value).", "Measured: refractive index 1.62 (turquoise, at 589 nm).", "Measured: refractive index 1.63 (turquoise, at 589 nm, mean index).", "Measured: size of the birefringence 0.04 (turquoise, at 589 nm).", "Measured: size of the birefringence 0.04 (turquoise, natural gem mineral)."], "ground_state": {"method": "r²SCAN", "program": "dft", "energy_above_hull_meV_per_atom": 0, "magnetic_order": "ferromagnetic", "kind_of_order_is_decided_in_this_method": false}, "notes_on_the_results": {"notes": ["Every transition is moved up by 2.24 eV, which makes the least direct gap 4.20 eV, as in HSE06. That is also its band gap, to within 0.02 eV.", "The transition across r²SCAN's least direct gap, at a point near k = (0.4, −0.13, 0.16), is forbidden or nearly so: its Kane energy 2|p|²/m is under 0.01 eV. No transition at that point up to 3.0 eV higher has a mean Kane energy of 1 eV.", "Direct absorption that is under 1 per μm, but can still matter in a thick piece, begins at the least direct gap of 4.20 eV.", "Some polarisation reaches 1 per μm at 4.58 eV, but from 8.54 to 9.01 eV none does, and only at 9.29 eV do they all. The first polarisation lies at 54° from c and the last at 21° from b, 39° apart. In between, the strongest absorption falls back to 0.21 per μm, at 8.63 eV.", "Up to 11 eV, the mean ε₂, smoothed by 0.1 eV, has peaks of 0.43 at 6.3 eV and 0.29 at 7.2 eV.", "The shift exceeds the gap that it corrects, so the strength of the absorption near the edge is uncertain. Where that absorption is strong, the index is uncertain too, even at long wavelengths. In a magnet one shift for all transitions is crude, and those within an ion's own shell, which colour many such crystals, are missing.", "A weaker band lies below the main absorption, and the onset at 1 per μm may be either's.", "The remaining notes are on the crystal's structure and ground state.", "Learned potentials relaxed some other structures of this formula and put them higher, and DFT didn't calculate them, so one may still be lower.", "The magnetic order is undecided, since the lowest states are too close to rank with confidence. The spins lie 7.4 Å or more apart and hardly couple, so they would be paramagnetic at all but the lowest temperatures.", "Without a U, the gap in r²SCAN of a compound with moments on an open d shell can be several times too narrow."]}, "run_times": {"this_property": ["HSE06 single point with band energies (55 atoms, 18 k-points, bands at 7 k-points, spin-polarised): 87 s on 16 vCPUs (AMD EPYC).", "r²SCAN single point with independent-particle optics (55 atoms, 96 k-points, 48-point k-mesh for the optics, 242 bands, k·p interpolation between the k-points, spin-polarised): 2.4 min on 16 vCPUs (AMD EPYC).", "r²SCAN single point with independent-particle optics (55 atoms, 96 k-points, 1 k-point for the optics, 69 empty bands, spin-polarised): 2.2 min on 16 vCPUs (AMD EPYC).", "Together these used 97 vCPU-minutes."]}}